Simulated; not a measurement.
{"formula": "Ba2CaSe3", "space_group": "P-3m1", "property": "lattice thermal conductivity", "of": {"temperature_K": 600}, "method": {"name": "the phonons' Boltzmann equation with three-phonon, four-phonon and isotope scattering, and wave-like tunnelling between branches, on forces from r²SCAN+rVV10", "program": "The DFT code, phono3py 4.13 and FourPhonon 1.3, with our own scripts for the force constants", "known_error": "In our test of r²SCAN near 300 K on 44 crystals that are bonded in three dimensions, it lay typically 13% above single crystals' measured values and 50% above polycrystals', and one in ten was off by a factor of 2."}, "notes": ["Ba and Ca are ordered here on sites with like surroundings, over which a real sample may mix them at random. The conductivity is the ordered model's. Scattering by disorder is left out, so the disordered alloy's may be several times lower, above all where it mixes unlike masses.", "The conductivity is a mean over directions, for the perfect lattice as it is at 0 K, whether or not that survives to this temperature.", "The force constants were fitted to the forces in 124 randomly displaced supercells, with Born charges found by perturbation theory with r²SCAN.", "The strongest bonds set the cubic forces' share, which says little of a loosely held atom.", "The carriers' medians are weighted by the heat that each mode carries, and that of the free path needn't be the product of the other two. These medians follow whichever modes still carry the heat, so more scattering can raise them.", "Branches are counted from the lowest at each wavevector.", "The phonons' mesh has 2,023 wavevectors, and a listed mode's share of the heat is that of all its equivalent wavevectors together. The modes nearest Γ also stand for the longer waves that the mesh misses, so their shares, and those of the lowest frequencies, depend on the mesh. The four-phonon rates are sampled at random, so the lifetime and share of a mode that is scattered mostly that way can be far off.", "Tunnelling between branches is in the conductivity, and is left out of the shares of the heat and of the medians.", "An element's sites are numbered in the order in which the structure lists them.", "Wavevectors q are in the reciprocal axes of the conventional cell.", "The remaining notes are on the crystal's structure and ground state.", "The gap in r²SCAN+rVV10 is typically 20 to 30% too narrow, by our tests."], "structure": {"cell": {"a": 4.502, "c": 11.091}, "sites": [["Ba", "2d", "1/3", "2/3", 0.322], ["Ca", "1a", 0, 0, 0], ["Se", "1b", 0, 0, 0.5], ["Se", "2d", "1/3", "2/3", 0.856]], "relaxed_in": "r²SCAN+rVV10", "starting_structure": "a calculated one from the Open Quantum Materials Database"}, "values": {"conductivity_W_per_m_K": 1.9, "conductivity_by_axis_W_per_m_K": {"a": 1.9, "b": 1.9, "c": 1.9}, "isotopically_pure_conductivity_W_per_m_K": 1.9, "conductivity_in_100_nm_grains_W_per_m_K": 1.5, "conductivity_by_axis_within_one_100_nm_grain_W_per_m_K": {"a": 1.6, "b": 1.6, "c": 1.4}, "frequency_below_which_heat_is_carried_in_100_nm_grains_cm-1": {"50%": 58, "90%": 109}, "percent_of_heat_by_the_lowest_three_branches_in_100_nm_grains": 63, "lattice_thermal_diffusivity_mm2_per_s": 1.5, "isochoric_heat_capacity_MJ_per_m3_K": 1.27, "heat_carriers": {"median_free_path_nm": 11, "median_speed_km_per_s": 1.8, "median_lifetime_ps": 6.0, "percent_of_heat_capacity_that_carries_half_the_heat": 3.5}, "frequency_below_which_heat_is_carried_cm-1": {"50%": 52, "90%": 102}, "percent_of_heat_by_frequency_cm-1": {"0 to 20": 12, "20 to 40": 23, "40 to 60": 25, "60 to 80": 20, "80 to 100": 9, "100 to 120": 5, "120 to 140": 2, "over 140": 3}, "percent_of_heat_by_branch": {"1": 27, "2": 22, "3": 20, "4": 6, "5": 8, "6": 5, "7 to 18": 12}, "modes_that_carry_the_most_heat": [{"branch": 3, "at": "q = (0, 0, 1/7)", "equivalent_wavevectors": 2, "frequency_cm-1": 17, "speed_km_per_s": 3.9, "lifetime_ps": 84, "percent_of_heat": 2.6}, {"branch": 1, "at": "q = (1/17, 0, 1/7)", "equivalent_wavevectors": 6, "frequency_cm-1": 13, "speed_km_per_s": 1.9, "lifetime_ps": 120, "percent_of_heat": 2.5}, {"branch": 2, "at": "q = (1/17, 0, 1/7)", "equivalent_wavevectors": 6, "frequency_cm-1": 13, "speed_km_per_s": 2.0, "lifetime_ps": 110, "percent_of_heat": 2.4}, {"branch": 1, "at": "q = (1/17, 1/17, 0)", "equivalent_wavevectors": 6, "frequency_cm-1": 17, "speed_km_per_s": 1.9, "lifetime_ps": 85, "percent_of_heat": 1.6}, {"branch": 3, "at": "q = (1/17, 0, 0)", "equivalent_wavevectors": 6, "frequency_cm-1": 20, "speed_km_per_s": 4.2, "lifetime_ps": 11, "percent_of_heat": 1.4}, {"branch": 3, "at": "q = (0, 1/17, 1/7)", "equivalent_wavevectors": 6, "frequency_cm-1": 26, "speed_km_per_s": 3.9, "lifetime_ps": 15, "percent_of_heat": 1.3}, {"branch": 1, "at": "q = (0, 1/17, 2/7)", "equivalent_wavevectors": 6, "frequency_cm-1": 20, "speed_km_per_s": 2.1, "lifetime_ps": 57, "percent_of_heat": 1.1}, {"branch": 1, "at": "q = (1/17, 1/17, 2/7)", "equivalent_wavevectors": 12, "frequency_cm-1": 24, "speed_km_per_s": 1.9, "lifetime_ps": 32, "percent_of_heat": 1.0}], "heat_capacity_weighted_anharmonic_linewidth_percent_of_frequency": 3.2, "that_linewidth_without_four_phonon_scattering_percent": 1.8, "cubic_forces_at_classical_thermal_displacements_percent_of_harmonic": 26, "four_phonon_percent_of_heat_carrying_phonons_scattering": 16, "tunnelling_percent_of_conductivity": 7}, "ground_state": {"method": "r²SCAN+rVV10", "program": "dft", "energy_above_hull_meV_per_atom": 37, "magnetic_order": "none"}, "notes_on_the_results": {"notes": ["The conductivity would be 24% higher without four-phonon scattering, and 1% lower in the relaxation-time approximation.", "Our own correction for the longest sound waves, which phono3py's mesh samples poorly, gives 5% of the conductivity.", "The grains' walls are taken to scatter every phonon. The conductivity in grains includes 0.14 W/(m K) of tunnelling, which was calculated again with the walls' scattering added to the modes' widths. The values by axis within one grain include tunnelling.", "Tunnelling isn't calculated again for the mean values without four-phonon scattering and with one isotope of each element, but is held at 0.14 W/(m K).", "By the fitted force constants, the lowest optical mode at Γ is 65 cm⁻¹, moving the atoms mostly perpendicular to c, with 83% of its kinetic energy on Ba and 17% on Se (17% on Se2); and the lowest mode of the waves that double the cell, at A, is 36 cm⁻¹, moving the atoms mostly perpendicular to c, with 68% of its kinetic energy on Ba and 32% on Se (21% on Se1 and 11% on Se2). Under 40 cm⁻¹ the fit can be off by tens of cm⁻¹, and can hide a weak instability. A mode can be low because its atoms are heavy, so these shares needn't show which atom is held most loosely.", "A separate calculation of its harmonic spectrum, by frozen waves, found no imaginary mode at its own wavevectors."]}, "run_times": {"this_property": ["Drawing of randomly displaced supercells: 1 s on 4 vCPUs (AMD EPYC).", "r²SCAN+rVV10 single point, 86 runs: from 7 s (24 atoms, 12 k-points) to 16 s (30 atoms, 20 k-points) on 16 vCPUs (AMD EPYC), summing to 14 min.", "r²SCAN+rVV10 single point, 42 runs: from 16 s to 24 s (both of those: 18 atoms, 16 k-points) on 4 vCPUs (AMD EPYC), summing to 14 min.", "r²SCAN DFPT permittivity and Born charges with their ground state (6 atoms, 72 k-points, further k-points of its own for the field's response): 51 s on 4 vCPUs (AMD EPYC).", "phono3py and FourPhonon, phonon Boltzmann transport with three-phonon scattering and randomly sampled four-phonon processes, after a fit of force constants to given forces (6 atoms, 2,023 three-phonon q-points): 2.8 min on 16 vCPUs (AMD EPYC).", "Together these used 5.4 vCPU-hours."]}}